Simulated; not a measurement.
{"formula": "BePuO4(OH)", "space_group": "C2/c", "property": "relaxed structure and formation energy", "method": {"name": "r²SCAN", "program": "dft", "known_error": "On compounds of Pa to Cm in our tests, with or without rVV10, it missed over 50 measured formation enthalpies by 0.07 to 0.08 eV per atom and 147 volumes by 2.2% on average."}, "notes": ["A learned potential took the relaxation's first steps, and DFT finished it. No distortion of lower symmetry was looked for, except any that an order of spins or orbitals brings, so the crystal may be unstable against one.", "The values with spin–orbit coupling rest on a further run, with no atom moved and the spins started along c. All the others leave it out. With Pa to Cm we haven't tested the coupling's effect on the formation energy against measurement, and it can differ much between functionals and between programs.", "The hull is built from a list of measured and predicted phases of these elements, in the same method. Most of those were relaxed by a learned potential and then loosely by DFT, which in a few left the potential's cell as it was.", "In our tests the cohesive energies of Th to Cm missed by up to 1 eV per atom.", "The density takes Pu's mass number as 244.", "A label such as O1 counts that element's sites, in the structure's order.", "Our list of phases has no other structure of this formula, so none was compared.", "A partly filled 5f shell has several states in r²SCAN, and a calculation can end in one that is up to 0.1 eV per atom above the lowest, with another gap and another ranking of the magnetic orders.", "The moments on plutonium are the spins alone, without the orbital moment, which opposes the spin and is usually as large or larger. The real moments on plutonium, and their order, may be quite different, or they may vanish.", "Plutonium has no stable isotope, so this crystal is radioactive.", "With spin–orbit coupling a gap in r²SCAN is usually too narrow, so it needn't be nearer the real one than the gap without.", "r²SCAN can choose the wrong magnetic order, or give one to a crystal that really has none."], "values": {"formation_energy_eV_per_atom": -2.132, "energy_above_hull_meV_per_atom": 159, "cohesive_energy_eV_per_atom": 5.08, "band_gap_eV": 1.75, "gap_is_direct": false, "least_direct_gap_eV": 1.79, "density_g_per_cm3": 5.78, "volume_Å3_per_atom": 12.0, "magnetic_order": "antiferromagnetic", "kind_of_order_is_decided_in_this_method": true, "net_moment_μB_per_formula_unit": 0.0, "formation_energy_with_spin_orbit_eV_per_atom": -2.203, "band_gap_with_spin_orbit_eV": 1.41, "dimensions_of_bonding": 3, "is_polar": false, "nearest_neighbours_Å": {"O–H": 0.97, "Be–O": 1.62, "Pu–O": 1.87}, "neighbours": {"Be": "4 O (2 at 1.62 and 2 at 1.63 Å) [BeO₄ tetrahedron, angles 104 to 111°]", "Pu": "6 O (2 at 1.87, 2 at 1.90 and 2 at 2.27 Å) [PuO₆ octahedron, uneven bonds]", "O1": "1 H at 0.97 Å and 2 Pu at 2.27 Å (Pu–O–Pu 134°)", "O2": "1 Be at 1.62 Å and 1 Pu at 1.90 Å", "O3": "1 Be at 1.63 Å and 1 Pu at 1.87 Å", "H": "1 O at 0.97 Å, facing 2 O at 2.15 Å (O–H···O 144°)"}, "shortest_distances_of_other_pairs_Å": {"Be–Pu": 3.32}, "lowest_mixture_of_other_formulas": [{"formula": "PuO2", "space_group": "Fm-3m", "share_of_atoms": 0.375, "formation_energy_eV_per_atom": -3.581, "structure_is_from": "the Materials Project"}, {"formula": "Be(OH)2", "space_group": "P2_12_12_1", "share_of_atoms": 0.312, "formation_energy_eV_per_atom": -1.826, "structure_is_from": "the Materials Project"}, {"formula": "O2", "space_group": "C2/m", "share_of_atoms": 0.188, "formation_energy_eV_per_atom": -0.028, "structure_is_from": "the Materials Project"}, {"formula": "BeO", "space_group": "P6_3mc", "share_of_atoms": 0.125, "formation_energy_eV_per_atom": -2.978, "structure_is_from": "the Materials Project"}], "energy_above_that_mixture_meV_per_atom": 159}, "structure": {"cell": {"a": 7.632, "b": 7.241, "c": 7.555, "beta": 113.14}, "sites": [["Be", "4e", 0, 0.1148, 0.25], ["Pu", "4c", 0.25, 0.25, 0], ["O", "4e", 0, 0.6266, 0.25], ["O", "8f", 0.1061, 0.2532, 0.1555], ["O", "8f", 0.1566, 0.0131, 0.9152], ["H", "4e", 0, 0.4923, 0.25]], "relaxed_in": "r²SCAN", "before_relaxation": {"source": "a calculated one from the Alexandria database", "space_group": "C2/c", "cell": {"a": 7.713, "b": 7.38, "c": 7.691, "beta": 113.71}, "sites": [["Be", "4e", 0, 0.1144, 0.25], ["Pu", "4c", 0.25, 0.25, 0], ["O", "4e", 0, 0.6263, 0.25], ["O", "8f", 0.1025, 0.2478, 0.1515], ["O", "8f", 0.1586, 0.0146, 0.9102], ["H", "4e", 0, 0.493, 0.25]]}}, "notes_on_the_results": {"notes": ["Through its 4 O, Be shares corners with 4 Pu. Through its 6 O, Pu shares corners with 4 Be and 2 Pu (Pu–O–Pu 134°).", "The formation energy is relative to hcp Be, distorted δ-Pu (not its usual form, antiferromagnetic in r²SCAN, unlike the real metal), O₂ molecules and H₂ molecules.", "The band gap is indirect, from a point near k = (0.14, 0.33, 0) to Γ. The least direct gap lies at a point near k = (0, 0.2, 0). r²SCAN puts the filled 5f levels of plutonium too high and the empty ones too low, so the real gap may be much wider than r²SCAN's, as it was by 1.5 to 2 eV in our tests of three dioxides. Here k is in the reciprocal axes of the conventional cell."]}, "run_times": {"relaxation_and_ground_state": ["The learned potential PET-OMat, first guess at the structure, which DFT may not use (16 atoms): 9 s on 4 vCPUs (AMD EPYC).", "r²SCAN single point, 6 runs (16 atoms): from 7 s (48 k-points, light settings) to 21 s (48 k-points, spin-polarised, light settings) on 4 vCPUs (AMD EPYC), summing to 83 s.", "r²SCAN single point, 16 runs (spin-polarised): from 6 s (32 atoms, 24 k-points, light settings) to 47 s (16 atoms, 243 k-points) on 16 vCPUs, summing to 4.9 min.", "r²SCAN relaxation (16 atoms, 45 k-points, spin-polarised, 9 steps): 34 s on 16 vCPUs (AMD EPYC).", "r²SCAN single point with band energies, 4 runs (16 atoms, spin-polarised): from 8 s (32 k-points, bands at 20 k-points) to 3.3 min (243 k-points, bands at 68 k-points) on 16 vCPUs, summing to 5.4 min.", "r²SCAN+SOC single point with band energies, 2 runs (16 atoms, 32 k-points): 44 s (bands at 20 k-points) and 3.8 min (with a search for the band edges over many further k-points) on 16 vCPUs (Intel Xeon).", "Together these used 4.2 vCPU-hours."]}}